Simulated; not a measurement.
{"formula": "CaV2As2", "space_group": "I4/mmm", "property": "electric field gradients and quadrupole couplings", "method": {"name": "r²SCAN", "program": "dft", "known_error": "In our tests on 74 crystals, none a known magnet or with a U, 83 quadrupole couplings lay typically 10% from the measured ones, but small ones can be far off, and in four salts with nearly degenerate d orbitals Fe's Mössbauer splittings were mostly 1.6 to 3 times too large."}, "notes": ["The gradients are for atoms at rest. Vzz is the tensor's principal value of largest size. A coupling is the size of eQVzz/h, for the isotope's tabulated quadrupole moment Q (Stone, IAEA, INDC(NDS)-0833, 2021).", "The gradients are those of the magnetic state, whose order, uneven filling of the orbitals or slight distortion can give a site a gradient or an asymmetry that the structure's symmetry forbids. Where it makes a site's atoms differ, the largest is given. An NQR line leaves out the hyperfine field of that order, which would split it."], "caution": "Some of these results are doubtful; see the notes after them.", "structure": {"cell": {"a": 3.86, "c": 12.81}, "sites": [["Ca", "2a", 0, 0, 0], ["V", "4d", 0, 0.5, 0.25], ["As", "4e", 0, 0, 0.3747]], "relaxed_in": "r²SCAN", "starting_structure": "a calculated one from the Open Quantum Materials Database"}, "values": {"sites": {"Ca": {"Vzz_1e21_V_per_m2": -1.31, "asymmetry": 0.0, "isotope": "43Ca", "quadrupole_coupling_size_MHz": 1.3, "highest_NQR_line_MHz": 0.278}, "V": {"Vzz_1e21_V_per_m2": 2.25, "asymmetry": 0.0, "isotope": "51V", "quadrupole_coupling_size_MHz": 2.83, "highest_NQR_line_MHz": 0.607}, "As": {"Vzz_1e21_V_per_m2": 3.4, "asymmetry": 0.0, "Vzz_axis": "along c", "isotope": "75As", "quadrupole_coupling_size_MHz": 25.6, "highest_NQR_line_MHz": 12.8}}}, "ground_state": {"method": "r²SCAN", "program": "dft", "energy_above_hull_meV_per_atom": 73, "magnetic_order": "antiferromagnetic"}, "notes_on_the_results": {"notes": ["By Löwdin's projections, As's p orbital along the axis of Vzz holds 1.29 electrons, and the two across it 1.36 each on average. These counts move charge from anions to cations, so they compare only between sites with like neighbours, and to about 0.03 electron. In our tests an imbalance of under 0.2 electron followed the gradient poorly.", "At Ca and V, a coarser mesh of k-points may change the gradient by up to a quarter, or by 0.04 × 10²¹ V/m² where it is small.", "The remaining notes are on the crystal's structure and ground state.", "Only some starts reach its moments, and DFT often gives such a metal moments that the real one lacks, so this one's may not be real."]}, "run_times": {"this_property": ["r²SCAN single point with electric field gradients, 2 runs (10 atoms, spin-polarised): 24 s (972 k-points) and 29 s (2,048 k-points) on 16 vCPUs (AMD EPYC).", "r²SCAN single point (10 atoms, 512 k-points, spin-polarised): 24 s on 16 vCPUs (Intel Xeon).", "Together these used 21 vCPU-minutes."]}}